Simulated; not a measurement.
{"formula": "Nb5Al3", "space_group": "I4/mcm", "property": "electric field gradients and quadrupole couplings", "method": {"name": "r²SCAN", "program": "dft", "known_error": "In our tests on 74 crystals, 83 quadrupole couplings of various elements lay typically 10% from the measured ones, and within 25% four times in five, though small ones can be far off."}, "notes": ["The gradients are for atoms at rest. Vzz is the tensor's principal value of largest size. A coupling is the size of eQVzz/h, for the isotope's tabulated quadrupole moment Q (Stone, IAEA, INDC(NDS)-0833, 2021). A site's number counts its element's sites in the structure's order."], "caution": "Some of these results are doubtful; see the notes after them.", "values": {"sites": {"Nb1": {"Vzz_1e21_V_per_m2": 17.4, "asymmetry": 0.0, "isotope": "93Nb", "quadrupole_coupling_size_MHz": 135, "highest_NQR_line_MHz": 22.4}, "Nb2": {"Vzz_1e21_V_per_m2": -3.99, "asymmetry": 0.31, "isotope": "93Nb", "quadrupole_coupling_size_MHz": 30.8, "highest_NQR_line_MHz": 5.1}, "Al1": {"Vzz_1e21_V_per_m2": 0.38, "asymmetry": 0.0, "Vzz_axis": "along c (towards a neighbouring Al)", "isotope": "27Al", "quadrupole_coupling_size_MHz": 1.34, "highest_NQR_line_MHz": 0.401}, "Al2": {"Vzz_1e21_V_per_m2": 1.15, "asymmetry": 0.29, "Vzz_axis": "along c", "isotope": "27Al", "quadrupole_coupling_size_MHz": 4.07, "highest_NQR_line_MHz": 1.2}}}, "structure": {"cell": {"a": 10.429, "c": 5.061}, "sites": [["Nb", "4b", 0, 0.5, 0.25], ["Nb", "16k", 0.0751, 0.2212, 0], ["Al", "4a", 0, 0, 0.25], ["Al", "8h", 0.1661, 0.6661, 0]], "relaxed_in": "r²SCAN", "starting_structure": "a calculated one, made by putting other elements into a structure from the Materials Project or the Crystallography Open Database and relaxing it with the learned potential PET-OMat"}, "ground_state": {"method": "r²SCAN", "program": "dft", "energy_above_hull_meV_per_atom": 48, "magnetic_order": "none"}, "notes_on_the_results": {"notes": ["By Löwdin's projections, Al1's p orbital along the axis of Vzz holds 0.74 electrons, and the two across it 0.83 each on average; Al2's p orbital along the axis of Vzz holds 0.79 electrons, and the two across it 0.81 each on average. These counts move charge from anions to cations, so they compare only between sites with like neighbours, and to about 0.03 electron. In our tests an imbalance of under 0.2 electron followed the gradient poorly.", "At Nb1 and Nb2, a coarser mesh of k-points may change the gradient by up to a quarter, or by 0.04 × 10²¹ V/m² where it is small."]}, "run_times": {"this_property": ["r²SCAN single point with electric field gradients (16 atoms, 648 k-points): 10 s on 16 vCPUs (AMD EPYC).", "r²SCAN single point with electric field gradients (16 atoms, 320 k-points): 10 s on 4 vCPUs (AMD EPYC).", "r²SCAN single point (16 atoms, 320 k-points): 15 s on 4 vCPUs (AMD EPYC).", "Together these used 4.3 vCPU-minutes."]}}